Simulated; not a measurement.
{"formula": "InAlSe3", "space_group": "P6_1", "property": "electric field gradients and quadrupole couplings", "method": {"name": "r²SCAN+rVV10", "program": "dft", "known_error": "In our tests on 74 crystals, 83 quadrupole couplings of various elements lay typically 10% from the measured ones, and within 25% four times in five, though small ones can be far off."}, "notes": ["The gradients are for atoms at rest. Vzz is the tensor's principal value of largest size. A coupling is the size of eQVzz/h, for the isotope's tabulated quadrupole moment Q (Stone, IAEA, INDC(NDS)-0833, 2021). A site's number counts its element's sites in the structure's order.", "Spin–orbit coupling is left out, which can move the gradients at and beside In. In our tests it moved some heavy elements' by next to nothing, and Bi's in Bi₂Se₃ by over half.", "The remaining notes are on the crystal's structure and ground state.", "The gap in r²SCAN+rVV10 is typically 20 to 30% too narrow, by our tests."], "caution": "Some of these results are doubtful; see the notes after them.", "structure": {"cell": {"a": 7.008, "c": 18.724}, "sites": [["In", "6a", 0.0043, 0.3356, 0], ["Al", "6a", 0.0166, 0.3305, 0.6376], ["Se", "6a", 0.0129, 0.7193, 0.0093], ["Se", "6a", 0.0243, 0.6469, 0.3495], ["Se", "6a", 0.0455, 0.3678, 0.1519]], "relaxed_in": "r²SCAN+rVV10", "starting_structure": "a calculated one from the Materials Project"}, "values": {"sites": {"In": {"Vzz_1e21_V_per_m2": -4.99, "asymmetry": 0.83, "isotope": "115In", "quadrupole_coupling_size_MHz": 93.1, "highest_NQR_line_MHz": 14.6}, "Al": {"Vzz_1e21_V_per_m2": -0.96, "asymmetry": 0.96, "Vzz_axis": "at 31° to its shortest bond (to Se)", "isotope": "27Al", "quadrupole_coupling_size_MHz": 3.4, "highest_NQR_line_MHz": 0.906}, "Se1": {"Vzz_1e21_V_per_m2": -11.7, "asymmetry": 0.76}, "Se2": {"Vzz_1e21_V_per_m2": -14.9, "asymmetry": 0.69}, "Se3": {"Vzz_1e21_V_per_m2": 13.8, "asymmetry": 0.74}}}, "ground_state": {"method": "r²SCAN+rVV10", "program": "dft", "energy_above_hull_meV_per_atom": 0, "magnetic_order": "none"}, "notes_on_the_results": {"notes": ["By Löwdin's projections, Al's p orbital along the axis of Vzz holds 0.57 electrons, and the two across it 0.55 each on average. These counts move charge from anions to cations, so they compare only between sites with like neighbours, and to about 0.03 electron. In our tests an imbalance of under 0.2 electron followed the gradient poorly.", "Where the asymmetry is near 1, Vzz's sign and axis say little."]}, "run_times": {"this_property": ["r²SCAN+rVV10 single point with electric field gradients (30 atoms, 54 k-points): 29 s on 16 vCPUs (AMD EPYC).", "r²SCAN+rVV10 single point (30 atoms, 54 k-points): 43 s on 16 vCPUs (AMD EPYC).", "Together these used 19 vCPU-minutes."]}}